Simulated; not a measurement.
{"formula": "Y5Ga3", "space_group": "P6_3/mcm", "property": "relaxed structure and formation energy", "method": {"name": "r²SCAN", "program": "dft", "known_error": "On alloys and other crystals with few anions or none in our tests, it missed measured formation enthalpies by 0.05 eV per atom and volumes by 1.5% on average. Its competing phases and elements may have used one too. Put on one zero, their energies agreed within 0.13 meV per atom in nine of ten, but about one magnetic run in fifty ended in another state."}, "notes": ["A learned potential took the relaxation's first steps, and DFT finished it. No distortion of lower symmetry was looked for, except any that an order of spins or orbitals brings, so the crystal may be unstable against one.", "The hull is built from a list of measured and predicted phases of these elements, in the same method. Most of those were relaxed by a learned potential and then loosely by DFT, which in a few left the potential's cell as it was.", "In our tests the cohesive energies of 22 transition metals missed by 0.4 eV per atom on average, and a compound carries its elements' errors in proportion.", "The states at the Fermi level are averaged over about 0.1 eV.", "A label such as Y1 counts that element's sites, in the structure's order.", "A real form can lie above another if it is made at high pressure or temperature. DFT can also misrank two forms, as r²SCAN puts rutile above anatase, and hcp Co above bcc."], "caution": "Some of these results are doubtful; see the notes after them.", "structure": {"cell": {"a": 8.62, "c": 6.596}, "sites": [["Y", "4d", "1/3", "2/3", 0], ["Y", "6g", 0.2543, 0, 0.25], ["Ga", "6g", 0.6068, 0, 0.25]], "relaxed_in": "r²SCAN", "before_relaxation": {"source": "a calculated one from the Materials Project", "space_group": "P6_3/mcm", "cell": {"a": 8.626, "c": 6.592}, "sites": [["Y", "4d", "1/3", "2/3", 0], ["Y", "6g", 0.2547, 0, 0.25], ["Ga", "6g", 0.6072, 0, 0.25]]}}, "values": {"formation_energy_eV_per_atom": -0.583, "energy_above_hull_meV_per_atom": 30, "cohesive_energy_eV_per_atom": 4.22, "band_gap_eV": 0.0, "states_at_fermi_level_per_eV_per_atom": 0.89, "unenhanced_sommerfeld_coefficient_mJ_per_K2_per_mol_of_atoms": 2.11, "density_g_per_cm3": 5.12, "volume_Å3_per_atom": 26.53, "magnetic_order": "ferromagnetic", "kind_of_order_is_decided_in_this_method": true, "net_moment_μB_per_formula_unit": 0.9, "dimensions_of_bonding": 3, "is_polar": false, "nearest_neighbours_Å": {"Y–Ga": 2.98}, "neighbours": {"Y1": "6 Ga at 3.12 Å and 8 Y (2 at 3.30 and 6 at 3.66 Å)", "Y2": "5 Ga (2 at 2.98, 1 at 3.04 and 2 at 3.51 Å) and 6 Y (4 at 3.66 and 2 at 3.80 Å)", "Ga": "9 Y (7 at 2.98 to 3.12 and 2 at 3.51 Å)"}, "shortest_distances_of_other_pairs_Å": {"Ga–Ga": 3.78}, "lowest_mixture_of_other_formulas": [{"formula": "Y3Ga2", "space_group": "I4/mcm", "share_of_atoms": 0.938, "formation_energy_eV_per_atom": -0.653, "structure_is_from": "the Materials Project"}, {"formula": "Y", "share_of_atoms": 0.062}], "energy_above_that_mixture_meV_per_atom": 30}, "measured": ["Measured on Y5Ga3 (P4/ncc): volume 25.85 Å³/atom (diffraction)."], "notes_on_the_results": {"notes": ["The formation energy is relative to hcp Y (ferromagnetic in r²SCAN, unlike the real metal; the moments lower it by about 40 meV per atom) and α-Ga.", "Another structure of this formula, a measured one (COD 1528255) in space group P4/ncc, lies 19 meV per atom below the crystal. That structure has a formation energy of −0.602 eV per atom and 25.8 Å³ per atom, and is listed with 32 atoms in its primitive cell. On its own mesh of k-points, that structure's gap is zero in r²SCAN.", "The relaxed crystal is itself among the listed phases, one from the Materials Project, and the Materials Project or the COD lists a sample in its space group.", "DFT often gives a metal weak moments that the real one lacks, so this one's may not be real."]}, "run_times": {"relaxation_and_ground_state": ["r²SCAN single point, 3 runs (16 atoms): from 14 s (150 k-points, light settings) to 26 s (288 k-points) on 4 vCPUs (AMD EPYC), summing to 60 s.", "r²SCAN single point, 7 runs (spin-polarised): from 11 s to 2.1 min (both of those: 16 atoms, 150 k-points, light settings) on 16 vCPUs (AMD EPYC), summing to 5.2 min.", "r²SCAN relaxation, 2 runs (16 atoms, 5 steps): 19 s (288 k-points) and 32 s (150 k-points, spin-polarised) on 16 vCPUs (AMD EPYC).", "r²SCAN single point, 2 runs (16 atoms, 150 k-points, spin-polarised, light settings): 75 s to 2.4 min each on 16 vCPUs (AMD EPYC).", "r²SCAN single point with band energies (16 atoms, 288 k-points, bands at 68 k-points, spin-polarised): 40 s on 16 vCPUs (AMD EPYC).", "Together these used 2.8 vCPU-hours."]}}